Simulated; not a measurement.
{"formula": "CaNi5B2", "space_group": "Immm", "property": "relaxed structure and formation energy", "method": {"name": "r²SCAN", "program": "dft", "known_error": "On alloys and other crystals with few anions or none in our tests, it missed measured formation enthalpies by 0.05 eV per atom and volumes by 1.5% on average. Its competing phases and elements may have used any of our builds. Put on one zero, their energies agreed within 0.13 meV per atom in nine of ten, but about one magnetic run in fifty ended in another state."}, "notes": ["A learned potential took the relaxation's first steps, and DFT finished it. No distortion of lower symmetry was looked for, except any that an order of spins or orbitals brings, so the crystal may be unstable against one.", "The hull is built from a list of measured and predicted phases of these elements, in the same method. Most of those were relaxed by a learned potential and then loosely by DFT, which in a few left the potential's cell as it was.", "In our tests the cohesive energies of 22 transition metals missed by 0.4 eV per atom on average, and a compound carries its elements' errors in proportion.", "The states at the Fermi level are averaged over about 0.1 eV.", "A label such as Ni1 counts that element's sites, in the structure's order.", "The formation energy is relative to fcc Ca, ferromagnetic fcc Ni and α-rhombohedral B.", "Our list of phases has no other structure of this formula, so none was compared."], "structure": {"cell": {"a": 3.41, "b": 6.066, "c": 8.574}, "sites": [["Ca", "2a", 0, 0, 0], ["Ni", "2d", 0.5, 0, 0.5], ["Ni", "8l", 0, 0.191, 0.3379], ["B", "4j", 0.5, 0, 0.2694]], "relaxed_in": "r²SCAN", "before_relaxation": {"source": "a calculated one from the Alexandria database", "space_group": "Immm", "cell": {"a": 3.434, "b": 6.128, "c": 8.662}, "sites": [["Ca", "2a", 0, 0, 0], ["Ni", "2d", 0.5, 0, 0.5], ["Ni", "8l", 0, 0.1919, 0.3382], ["B", "4j", 0.5, 0, 0.2699]]}}, "values": {"formation_energy_eV_per_atom": -0.298, "energy_above_hull_meV_per_atom": 36, "cohesive_energy_eV_per_atom": 5.01, "band_gap_eV": 0.0, "states_at_fermi_level_per_eV_per_atom": 0.41, "unenhanced_sommerfeld_coefficient_mJ_per_K2_per_mol_of_atoms": 0.97, "density_g_per_cm3": 6.65, "volume_Å3_per_atom": 11.09, "magnetic_order": "none", "dimensions_of_bonding": 3, "is_polar": false, "nearest_neighbours_Å": {"Ni–B": 1.98, "Ca–B": 2.87}, "neighbours": {"Ca": "4 B at 2.87 Å, 14 Ni (8 at 2.89, 2 at 3.03 and 4 at 3.12 Å) and 2 Ca at 3.41 Å", "Ni1": "2 B at 1.98 Å (180° apart), 8 Ni at 2.49 Å and 2 Ca at 3.03 Å", "Ni2": "3 B (1 at 2.09 and 2 at 2.14 Å), 6 Ni at 2.32 to 2.78 Å and 3 Ca (2 at 2.89 and 1 at 3.12 Å)", "B": "7 Ni (1 at 1.98, 2 at 2.09 and 4 at 2.14 Å) and 2 Ca at 2.87 Å"}, "lowest_mixture_of_other_formulas": [{"formula": "CaNi12B6", "space_group": "R-3m", "share_of_atoms": 0.559, "formation_energy_eV_per_atom": -0.36, "structure_is_from": "the Materials Project"}, {"formula": "Ca3Ni7B2", "space_group": "R-3m", "share_of_atoms": 0.265, "formation_energy_eV_per_atom": -0.316, "structure_is_from": "the Materials Project"}, {"formula": "CaNi4B", "space_group": "P6/mmm", "share_of_atoms": 0.176, "formation_energy_eV_per_atom": -0.279, "structure_is_from": "the Materials Project"}], "energy_above_that_mixture_meV_per_atom": 36}, "notes_on_the_results": {"notes": ["The relaxed crystal is itself among the listed phases, one from Alexandria.", "No lower state came from starting with parallel spins."]}, "run_times": {"relaxation_and_ground_state": ["The learned potential PET-OMat, first guess at the structure, which DFT may not use (8 atoms): 10 s on 4 vCPUs (Intel Xeon).", "r²SCAN single point, 5 runs (8 atoms): from 8 s (320 k-points, light settings) to 17 s (1,152 k-points) on 4 vCPUs (AMD EPYC), summing to 60 s.", "r²SCAN relaxation (8 atoms, 576 k-points, 7 steps): 12 s on 16 vCPUs (AMD EPYC).", "r²SCAN single point with band energies (8 atoms, 576 k-points, bands at 372 k-points): 11 s on 16 vCPUs (AMD EPYC).", "Together these used 11 vCPU-minutes."]}}